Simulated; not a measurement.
{"material": "Si₀.₈₄₃₇₅Ge₀.₁₅₆₂₅/Si₀.₆₂₅Ge₀.₃₇₅ on Si(001)", "family": "junctions of silicon, germanium and tin", "design": {"substrate": "Si", "face": "001", "first": "Si0.84375Ge0.15625", "second": "Si0.625Ge0.375"}, "junction": "Si₀.₈₄₃₇₅Ge₀.₁₅₆₂₅/Si₀.₆₂₅Ge₀.₃₇₅ on Si(001)", "substrate": "Si", "face": "001", "method": "VASP. Each layer is strained to the substrate's lattice and relaxed in r²SCAN+rVV10. Its band edges are HSE06's, plus the shift that spin–orbit coupling gives the valence edge in r²SCAN. A superlattice of the two, relaxed in r²SCAN, lines them up. An alloy's conduction edge is the centre of its lowest unfolded valley. Its valence edge comes from the centre of its cell's three top levels, split again by the standard three-band formula, with its parents' calculated splitting under this strain and the cell's own strength of spin–orbit coupling.", "check_against_measurements": {"summary": "Against 19 measured junctions on (001), the barrier for holes missed by 0.10 eV on average, which passed narrowly. Most were measured by only one laboratory each, 17 have pure silicon as one side, and only three differ in tin, by up to 10%. The four barriers for electrons all join silicon to alloys with at most 35% germanium, so those in germanium-rich or tin alloys are unchecked, as are junctions of germanium with its tin alloys, the (110) face and the gaps.", "properties": {"barrier for holes": {"bar": "met", "least_change_taken_as_resolved": "0.2 eV"}, "barrier for electrons": {"bar": "missed, with only four measured junctions against the six needed, though those were 0.05 eV off on average", "least_change_taken_as_resolved": "0.2 eV"}}}, "limits": "The atoms are at rest and the interfaces abrupt. Each layer is taken as coherent and uniform, whether or not it could be grown so. This method's gaps are mostly too small, by up to about 0.3 eV in cubic III–V compounds, 0.5 in cubic II–VI ones and 0.9 in ZnO, so it can close a narrow gap that is really open. Against the centre of the top levels in cells of 256 atoms, in r²SCAN without spin–orbit coupling, an alloy's valence edge was mostly within 0.04 eV, but up to 0.12 too low in alloys of very unlike anions, whose highest, partly localised level lay up to 0.18 above it. The small cell also mixes the valleys, so the conduction edge can lie 0.3 eV above the cell's lowest level, and is then uncertain by about 0.1.", "definition": "A barrier is the step in energy that a carrier meets in passing from the first layer into the second, as the mean of the superlattice's two interfaces. For electrons it is the second layer's conduction edge less the first's, and for holes the first layer's valence edge less the second's.", "barriers_eV": {"HSE06": {"electrons": 0.082, "holes": -0.208}, "HSE06 with spin–orbit coupling": {"electrons": 0.082, "holes": -0.227}}, "alignment_as_calculated": "of type II, with electrons in the first layer and holes in the second, whose edges lie 0.77 eV apart, though its smaller barrier is near enough to zero for the method's error to change the type", "first_layer": {"material": "Si0.84375Ge0.15625", "cell": "one special quasirandom structure of 32 atoms", "unstrained_a_by_Vegards_law_A": 5.466, "mean_strain_in_plane_percent": -0.62, "strain_along_growth_axis_percent": 0.35, "mean_tensile_stress_in_plane_GPa": -0.9, "mean_bond_lengths_A": {"Ge–Ge": 2.426, "Si–Ge": 2.383, "Si–Si": 2.349}, "band_gap_eV": {"HSE06": 1.032, "HSE06 with spin–orbit coupling": 1.001}, "HSE06_valleys_above_conduction_edge_eV": {"Δ": [0.0, 0.0, 0.09], "X": [0.11, 0.08, 0.19], "L": [0.95, 0.95, 0.95, 0.96], "Γ": [2.14]}, "splitting_of_top_two_valence_bands_from_its_parents_under_this_strain_eV": 0.038, "small_cells_own_highest_level_above_the_valence_edge_eV": -0.001, "structure_before_relaxing": {"cell_A": [[7.682, 0.0, 0.0], [0.0, 7.682, 0.0], [0.0, 0.0, 10.996]], "symbols": ["Si", "Si", "Si", "Si", "Si", "Si", "Si", "Si", "Si", "Si", "Si", "Ge", "Si", "Si", "Si", "Ge", "Ge", "Si", "Si", "Si", "Si", "Si", "Si", "Si", "Si", "Ge", "Si", "Si", "Si", "Si", "Si", "Ge"], "positions_A": [[0.0, 0.0, 0.687], [1.92, 0.0, 2.062], [1.92, 1.92, 3.436], [0.0, 1.92, 4.811], [0.0, 0.0, 6.185], [1.92, 0.0, 7.56], [1.92, 1.92, 8.934], [0.0, 1.92, 10.309], [0.0, 3.841, 0.687], [1.92, 3.841, 2.062], [1.92, 5.762, 3.436], [0.0, 5.762, 4.811], [0.0, 3.841, 6.185], [1.92, 3.841, 7.56], [1.92, 5.762, 8.934], [0.0, 5.762, 10.309], [3.841, 0.0, 0.687], [5.762, 0.0, 2.062], [5.762, 1.92, 3.436], [3.841, 1.92, 4.811], [3.841, 0.0, 6.185], [5.762, 0.0, 7.56], [5.762, 1.92, 8.934], [3.841, 1.92, 10.309], [3.841, 3.841, 0.687], [5.762, 3.841, 2.062], [5.762, 5.762, 3.436], [3.841, 5.762, 4.811], [3.841, 3.841, 6.185], [5.762, 3.841, 7.56], [5.762, 5.762, 8.934], [3.841, 5.762, 10.309]]}, "structure_after_relaxing": {"cell_A": [[7.682, 0.0, 0.0], [0.0, 7.682, 0.0], [0.0, 0.0, 10.97]], "symbols": ["Si", "Si", "Si", "Si", "Si", "Si", "Si", "Si", "Si", "Si", "Si", "Ge", "Si", "Si", "Si", "Ge", "Ge", "Si", "Si", "Si", "Si", "Si", "Si", "Si", "Si", "Ge", "Si", "Si", "Si", "Si", "Si", "Ge"], "positions_A": [[0.001, 0.024, 0.706], [1.9, 0.01, 2.082], [1.917, 1.923, 3.443], [0.004, 1.92, 4.811], [0.003, 0.027, 6.191], [1.924, 0.011, 7.537], [1.92, 1.921, 8.91], [0.004, 1.917, 10.282], [0.024, 3.817, 0.685], [1.923, 3.829, 2.06], [1.94, 5.758, 3.412], [0.003, 5.761, 4.809], [-0.0, 3.814, 6.185], [1.92, 3.83, 7.531], [1.916, 5.762, 8.864], [0.004, 5.765, 10.28], [3.841, 0.029, 0.702], [5.783, 0.011, 2.083], [5.765, 1.901, 3.464], [3.837, 1.917, 4.804], [3.837, 0.004, 6.17], [5.758, 0.011, 7.538], [5.762, 1.925, 8.916], [3.837, 1.94, 10.26], [3.817, 3.813, 0.679], [5.758, 3.831, 2.061], [5.741, 5.782, 3.433], [3.837, 5.765, 4.802], [3.841, 3.837, 6.164], [5.761, 3.83, 7.532], [5.766, 5.758, 8.869], [3.838, 5.74, 10.258]]}}, "second_layer": {"material": "Si0.625Ge0.375", "cell": "one special quasirandom structure of 32 atoms", "unstrained_a_by_Vegards_law_A": 5.514, "mean_strain_in_plane_percent": -1.49, "strain_along_growth_axis_percent": 0.84, "mean_tensile_stress_in_plane_GPa": -2.4, "mean_bond_lengths_A": {"Ge–Ge": 2.42, "Si–Ge": 2.379, "Si–Si": 2.345}, "band_gap_eV": {"HSE06": 0.906, "HSE06 with spin–orbit coupling": 0.856}, "HSE06_valleys_above_conduction_edge_eV": {"Δ": [0.0, 0.0, 0.19], "X": [0.15, 0.13, 0.27], "L": [0.74, 0.75, 0.74, 0.75], "Γ": [2.08]}, "splitting_of_top_two_valence_bands_from_its_parents_under_this_strain_eV": 0.073, "small_cells_own_highest_level_above_the_valence_edge_eV": -0.003, "structure_before_relaxing": {"cell_A": [[7.682, 0.0, 0.0], [0.0, 7.682, 0.0], [0.0, 0.0, 11.184]], "symbols": ["Si", "Si", "Si", "Si", "Si", "Si", "Si", "Ge", "Si", "Si", "Si", "Si", "Si", "Si", "Ge", "Ge", "Ge", "Si", "Si", "Si", "Ge", "Si", "Ge", "Ge", "Ge", "Ge", "Ge", "Si", "Ge", "Ge", "Si", "Si"], "positions_A": [[0.0, 0.0, 0.699], [1.92, 0.0, 2.097], [1.92, 1.92, 3.495], [0.0, 1.92, 4.893], [0.0, 0.0, 6.291], [1.92, 0.0, 7.689], [1.92, 1.92, 9.087], [0.0, 1.92, 10.485], [0.0, 3.841, 0.699], [1.92, 3.841, 2.097], [1.92, 5.762, 3.495], [0.0, 5.762, 4.893], [0.0, 3.841, 6.291], [1.92, 3.841, 7.689], [1.92, 5.762, 9.087], [0.0, 5.762, 10.485], [3.841, 0.0, 0.699], [5.762, 0.0, 2.097], [5.762, 1.92, 3.495], [3.841, 1.92, 4.893], [3.841, 0.0, 6.291], [5.762, 0.0, 7.689], [5.762, 1.92, 9.087], [3.841, 1.92, 10.485], [3.841, 3.841, 0.699], [5.762, 3.841, 2.097], [5.762, 5.762, 3.495], [3.841, 5.762, 4.893], [3.841, 3.841, 6.291], [5.762, 3.841, 7.689], [5.762, 5.762, 9.087], [3.841, 5.762, 10.485]]}, "structure_after_relaxing": {"cell_A": [[7.682, 0.0, 0.0], [0.0, 7.682, 0.0], [0.0, 0.0, 11.121]], "symbols": ["Si", "Si", "Si", "Si", "Si", "Si", "Si", "Ge", "Si", "Si", "Si", "Si", "Si", "Si", "Ge", "Ge", "Ge", "Si", "Si", "Si", "Ge", "Si", "Ge", "Ge", "Ge", "Ge", "Ge", "Si", "Ge", "Ge", "Si", "Si"], "positions_A": [[0.009, 0.004, 0.747], [1.897, -0.006, 2.121], [1.91, 1.916, 3.475], [0.004, 1.912, 4.871], [0.007, -0.002, 6.251], [1.895, 0.022, 7.629], [1.903, 1.916, 8.988], [0.039, 1.915, 10.455], [0.029, 3.839, 0.722], [1.897, 3.848, 2.121], [1.906, 5.766, 3.481], [0.036, 5.767, 4.891], [0.026, 3.84, 6.225], [1.894, 3.817, 7.628], [1.93, 5.765, 9.01], [-0.017, 5.769, 10.461], [3.835, -0.021, 0.726], [5.787, 0.024, 2.102], [5.772, 1.896, 3.501], [3.838, 1.91, 4.82], [3.834, 0.003, 6.246], [5.786, -0.028, 7.626], [5.778, 1.896, 9.016], [3.804, 1.914, 10.397], [3.811, 3.865, 0.697], [5.786, 3.815, 2.1], [5.775, 5.787, 3.508], [3.806, 5.769, 4.841], [3.811, 3.836, 6.216], [5.786, 3.872, 7.624], [5.753, 5.787, 9.038], [3.857, 5.772, 10.404]]}}, "superlattice_before_relaxing": {"cell_A": [[7.682, 0.0, 0.0], [0.0, 7.682, 0.0], [0.0, 0.0, 33.137]], "symbols": ["Si", "Si", "Si", "Si", "Si", "Si", "Si", "Si", "Si", "Si", "Si", "Ge", "Si", "Si", "Si", "Ge", "Ge", "Si", "Si", "Si", "Si", "Si", "Si", "Si", "Si", "Ge", "Si", "Si", "Si", "Si", "Si", "Ge", "Si", "Si", "Si", "Si", "Si", "Si", "Si", "Ge", "Ge", "Si", "Si", "Si", "Si", "Ge", "Si", "Si", "Si", "Si", "Si", "Si", "Si", "Si", "Si", "Ge", "Si", "Si", "Si", "Si", "Si", "Si", "Ge", "Ge", "Ge", "Si", "Si", "Si", "Ge", "Si", "Ge", "Ge", "Ge", "Ge", "Ge", "Si", "Ge", "Ge", "Si", "Si", "Si", "Si", "Si", "Si", "Si", "Si", "Si", "Si", "Ge", "Si", "Si", "Si", "Ge", "Ge", "Ge", "Si"], "positions_A": [[0.001, 0.024, 0.706], [1.9, 0.01, 2.082], [1.917, 1.923, 3.443], [0.004, 1.92, 4.811], [0.003, 0.027, 6.191], [1.924, 0.011, 7.537], [1.92, 1.921, 8.91], [0.004, 1.917, 10.282], [0.024, 3.817, 0.685], [1.923, 3.829, 2.06], [1.94, 5.758, 3.412], [0.003, 5.761, 4.809], [7.682, 3.814, 6.185], [1.92, 3.83, 7.531], [1.916, 5.762, 8.864], [0.004, 5.765, 10.28], [3.841, 0.029, 0.702], [5.783, 0.011, 2.083], [5.765, 1.901, 3.464], [3.837, 1.917, 4.804], [3.837, 0.004, 6.17], [5.758, 0.011, 7.538], [5.762, 1.925, 8.916], [3.837, 1.94, 10.26], [3.817, 3.813, 0.679], [5.758, 3.831, 2.061], [5.741, 5.782, 3.433], [3.837, 5.765, 4.802], [3.841, 3.837, 6.164], [5.761, 3.83, 7.532], [5.766, 5.758, 8.869], [3.838, 5.74, 10.258], [0.001, 0.024, 11.677], [1.9, 0.01, 13.052], [1.917, 1.923, 14.413], [0.004, 1.92, 15.781], [0.024, 3.817, 11.655], [1.923, 3.829, 13.03], [1.94, 5.758, 14.382], [0.003, 5.761, 15.78], [3.841, 0.029, 11.672], [5.783, 0.011, 13.053], [5.765, 1.901, 14.434], [3.837, 1.917, 15.774], [3.817, 3.813, 11.649], [5.758, 3.831, 13.031], [5.741, 5.782, 14.403], [3.837, 5.765, 15.773], [0.009, 0.004, 17.202], [1.897, 7.676, 18.576], [1.91, 1.916, 19.931], [0.004, 1.912, 21.326], [0.007, 7.68, 22.706], [1.895, 0.022, 24.084], [1.903, 1.916, 25.444], [0.039, 1.915, 26.91], [0.029, 3.839, 17.177], [1.897, 3.848, 18.576], [1.906, 5.766, 19.936], [0.036, 5.767, 21.347], [0.026, 3.84, 22.68], [1.894, 3.817, 24.083], [1.93, 5.765, 25.465], [7.665, 5.769, 26.916], [3.835, 7.661, 17.181], [5.787, 0.024, 18.557], [5.772, 1.896, 19.956], [3.838, 1.91, 21.275], [3.834, 0.003, 22.701], [5.786, 7.654, 24.081], [5.778, 1.896, 25.471], [3.804, 1.914, 26.852], [3.811, 3.865, 17.152], [5.786, 3.815, 18.555], [5.775, 5.787, 19.963], [3.806, 5.769, 21.296], [3.811, 3.836, 22.672], [5.786, 3.872, 24.079], [5.753, 5.787, 25.493], [3.857, 5.772, 26.86], [0.009, 0.004, 28.323], [1.897, 7.676, 29.697], [1.91, 1.916, 31.052], [0.004, 1.912, 32.447], [0.029, 3.839, 28.298], [1.897, 3.848, 29.697], [1.906, 5.766, 31.057], [0.036, 5.767, 32.467], [3.835, 7.661, 28.302], [5.787, 0.024, 29.678], [5.772, 1.896, 31.077], [3.838, 1.91, 32.396], [3.811, 3.865, 28.273], [5.786, 3.815, 29.676], [5.775, 5.787, 31.084], [3.806, 5.769, 32.417]]}, "superlattice_after_relaxing": {"cell_A": [[7.682, 0.0, 0.0], [0.0, 7.682, 0.0], [0.0, 0.0, 33.137]], "symbols": ["Si", "Si", "Si", "Si", "Si", "Si", "Si", "Si", "Si", "Si", "Si", "Ge", "Si", "Si", "Si", "Ge", "Ge", "Si", "Si", "Si", "Si", "Si", "Si", "Si", "Si", "Ge", "Si", "Si", "Si", "Si", "Si", "Ge", "Si", "Si", "Si", "Si", "Si", "Si", "Si", "Ge", "Ge", "Si", "Si", "Si", "Si", "Ge", "Si", "Si", "Si", "Si", "Si", "Si", "Si", "Si", "Si", "Ge", "Si", "Si", "Si", "Si", "Si", "Si", "Ge", "Ge", "Ge", "Si", "Si", "Si", "Ge", "Si", "Ge", "Ge", "Ge", "Ge", "Ge", "Si", "Ge", "Ge", "Si", "Si", "Si", "Si", "Si", "Si", "Si", "Si", "Si", "Si", "Ge", "Si", "Si", "Si", "Ge", "Ge", "Ge", "Si"], "positions_A": [[0.011, 0.007, 0.704], [1.903, 0.009, 2.086], [1.919, 1.926, 3.44], [0.002, 1.921, 4.802], [0.003, 0.028, 6.185], [1.925, 0.012, 7.532], [1.921, 1.921, 8.907], [0.003, 1.918, 10.278], [0.029, 3.834, 0.674], [1.927, 3.83, 2.052], [1.942, 5.755, 3.41], [0.003, 5.761, 4.804], [7.681, 3.813, 6.18], [1.921, 3.83, 7.526], [1.917, 5.762, 8.859], [0.003, 5.765, 10.274], [3.831, 0.011, 0.688], [5.78, 0.005, 2.069], [5.763, 1.902, 3.447], [3.84, 1.918, 4.798], [3.839, 0.005, 6.165], [5.758, 0.011, 7.533], [5.761, 1.925, 8.911], [3.839, 1.941, 10.26], [3.812, 3.83, 0.655], [5.754, 3.837, 2.043], [5.74, 5.78, 3.427], [3.838, 5.765, 4.8], [3.843, 3.836, 6.16], [5.762, 3.83, 7.528], [5.766, 5.758, 8.864], [3.839, 5.74, 10.255], [-0.001, 0.024, 11.671], [1.896, 0.01, 13.044], [1.91, 1.918, 14.408], [0.015, 1.918, 15.8], [0.024, 3.818, 11.652], [1.92, 3.829, 13.03], [1.932, 5.763, 14.377], [0.009, 5.763, 15.797], [3.844, 0.029, 11.673], [5.788, 0.013, 13.059], [5.774, 1.901, 14.448], [3.828, 1.912, 15.755], [3.818, 3.814, 11.652], [5.763, 3.829, 13.035], [5.751, 5.781, 14.408], [3.833, 5.771, 15.75], [0.009, 0.026, 17.187], [1.894, 7.687, 18.57], [1.909, 1.914, 19.937], [0.002, 1.912, 21.329], [0.007, 7.678, 22.706], [1.894, 0.022, 24.085], [1.902, 1.915, 25.446], [0.039, 1.913, 26.918], [0.03, 3.815, 17.169], [1.896, 3.835, 18.573], [1.905, 5.766, 19.923], [0.037, 5.767, 21.342], [0.027, 3.842, 22.679], [1.894, 3.817, 24.085], [1.929, 5.765, 25.469], [7.664, 5.771, 26.924], [3.834, 7.685, 17.174], [5.789, 0.024, 18.551], [5.773, 1.894, 19.954], [3.839, 1.91, 21.276], [3.833, 0.0, 22.7], [5.786, 7.652, 24.082], [5.778, 1.895, 25.474], [3.803, 1.913, 26.857], [3.81, 3.839, 17.145], [5.788, 3.812, 18.552], [5.776, 5.787, 19.958], [3.804, 5.769, 21.29], [3.81, 3.837, 22.67], [5.786, 3.874, 24.08], [5.753, 5.788, 25.497], [3.857, 5.772, 26.866], [0.008, 0.004, 28.339], [1.899, 7.672, 29.714], [1.912, 1.92, 31.059], [0.01, 1.913, 32.454], [0.029, 3.84, 28.307], [1.896, 3.852, 29.708], [1.908, 5.763, 31.082], [0.031, 5.768, 32.486], [3.834, 7.66, 28.312], [5.784, 0.024, 29.695], [5.769, 1.899, 31.094], [3.83, 1.936, 32.415], [3.811, 3.866, 28.281], [5.787, 3.815, 29.687], [5.773, 5.784, 31.103], [3.81, 5.747, 32.448]]}, "run_times": ["r²SCAN+rVV10 relaxation of a strained layer in VASP, 2 runs (32 atoms): 696 to 1,399 s each on 16 vCPUs (AMD EPYC, Intel Xeon).", "r²SCAN and HSE06 levels of a strained layer in VASP, 2 runs (32 atoms): 755 to 1,446 s each on 16 vCPUs (AMD EPYC).", "r²SCAN levels of a strained layer, without and with spin–orbit coupling, in VASP, 2 runs (32 atoms): 309 to 461 s each on 16 vCPUs (Intel Xeon).", "r²SCAN relaxation of the superlattice in VASP (96 atoms): 247 s on 60 vCPUs (AMD EPYC)."]}